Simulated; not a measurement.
{"formula": "LaNb3O9", "space_group": "P2_1/m", "property": "band gap under pressure", "method": {"name": "r²SCAN, from cells of slightly less and more volume with the shape and atoms relaxed, at 0 K", "program": "dft", "known_error": "In our tests of r²SCAN on nine mostly stiff crystals without moments, the gap's dE/d ln V was on average 1.0 eV from the measured one and its dE/dP 7 meV per GPa, though a soft crystal's error per GPa can be many times that."}, "notes": ["The remaining notes are on the crystal's structure and ground state.", "In a wide-gap oxide of Ti, V, Nb, Ta, Mo or W, the gap in r²SCAN is typically 0 to 15% below the measured edge of absorption, by our tests."], "caution": "Some of these results are doubtful; see the notes after them.", "values": {"gap_slope_with_pressure_meV_per_GPa": null, "gap_slope_with_log_volume_eV": null, "least_direct_gap_slope_with_log_volume_eV": -4.87, "hydrostatic_bulk_modulus_GPa": 134}, "structure": {"cell": {"a": 5.479, "b": 7.592, "c": 8.216, "beta": 91.99}, "sites": [["La", "2e", 0.033, 0.25, 0.4358], ["Nb", "2a", 0, 0, 0], ["Nb", "4f", 0.4774, 0.0079, 0.7014], ["O", "2e", 0.08, 0.25, 0.9868], ["O", "2e", 0.3599, 0.25, 0.6636], ["O", "2e", 0.4487, 0.25, 0.3105], ["O", "4f", 0.157, 0.5511, 0.7879], ["O", "4f", 0.2692, 0.5357, 0.4658], ["O", "4f", 0.3156, 0.5468, 0.1219]], "relaxed_in": "r²SCAN", "starting_structure": "a calculated one from the Alexandria database"}, "ground_state": {"method": "r²SCAN", "program": "dft", "energy_above_hull_meV_per_atom": 0, "band_gap_eV": 3.07, "magnetic_order": "none"}, "notes_on_the_results": {"notes": ["With 2% less and more volume (steps of 0.02 in ln V), and the shape and atoms relaxed, the pressure changes by +2.78 and −2.58 GPa, which is a bulk modulus of 134 GPa. Each 1% of volume changes a by 0.27%, b by 0.29% and c by 0.44%, and the angles too.", "The r²SCAN gap changes by +87 meV when squeezed and by −100 meV when stretched. Those make no single slope, as the top of the valence bands moves to another k-point when squeezed. The squeezed side alone gives a dE/d ln V of −4.36 eV and the stretched side −5.00, and neither counts as a result.", "The least direct gap changes by +94 meV when squeezed and by −100 meV when stretched, so its dE/d ln V is −4.87 eV and its dE/dP is 36.4 meV per GPa."]}, "run_times": {"this_property": ["r²SCAN relaxation in a fixed cell, 7 runs (26 atoms, 112 k-points): from 24 s (3 steps) to 46 s (5 steps) on 16 vCPUs, summing to 4.1 min.", "r²SCAN single point with band energies, 3 runs (26 atoms, 24 k-points): from 12 s to 13 s (both of those: bands at 58 k-points) on 16 vCPUs (AMD EPYC), summing to 38 s.", "Together these used 76 vCPU-minutes."]}}